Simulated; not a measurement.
{"formula": "Rb2ReI2Br4", "space_group": "I4/m", "property": "electric field gradients and quadrupole couplings", "method": {"name": "r²SCAN+rVV10", "program": "dft", "known_error": "In our tests on 74 crystals, none a known magnet or with a U, 83 quadrupole couplings lay typically 10% from the measured ones, but small ones can be far off, and in four salts with nearly degenerate d orbitals Fe's Mössbauer splittings were mostly 1.6 to 3 times too large."}, "notes": ["The gradients are for atoms at rest. Vzz is the tensor's principal value of largest size. A coupling is the size of eQVzz/h, for the isotope's tabulated quadrupole moment Q (Stone, IAEA, INDC(NDS)-0833, 2021). The gradients are calculated with harder PAW data than usual, which can change the gradients at elements other than Re by about a tenth.", "Spin–orbit coupling is left out, which can move the gradients at and beside Re and I. In our tests it moved some heavy elements' by next to nothing, and Bi's in Bi₂Se₃ by over half.", "The gradients are those of the magnetic state, whose order, uneven filling of the orbitals or slight distortion can give a site a gradient or an asymmetry that the structure's symmetry forbids. Where it makes a site's atoms differ, the largest is given. An NQR line leaves out the hyperfine field of that order, which would split it.", "The remaining notes are on the crystal's structure and ground state.", "Without a U, the gap in r²SCAN+rVV10 of a compound with moments on an open d shell can be several times too narrow.", "With spin–orbit coupling a gap in r²SCAN+rVV10 is usually too narrow, so it needn't be nearer the real one than the gap without.", "The magnetic orders were compared without spin–orbit coupling, which is strong on Re, and can change which is lowest.", "r²SCAN+rVV10 can choose the wrong magnetic order, or give one to a crystal that really has none."], "structure": {"cell": {"a": 7.528, "c": 10.949}, "sites": [["Rb", "4d", 0, 0.5, 0.25], ["Re", "2a", 0, 0, 0], ["I", "4e", 0, 0, 0.2498], ["Br", "8h", 0.2093, 0.2612, 0]], "relaxed_in": "r²SCAN+rVV10", "starting_structure": "a calculated one, made by putting other elements into a structure from the Materials Project or the Crystallography Open Database and relaxing it with the learned potential PET-OMat"}, "values": {"sites": {"Rb": {"Vzz_1e21_V_per_m2": 0.23, "asymmetry": 0.0, "isotope": "87Rb", "quadrupole_coupling_size_MHz": 0.744, "highest_NQR_line_MHz": 0.372}, "Re": {"Vzz_1e21_V_per_m2": 5.54, "asymmetry": 0.0, "Vzz_axis": "along c (towards a neighbouring I)", "isotope": "187Re", "quadrupole_coupling_size_MHz": 260, "highest_NQR_line_MHz": 78.0}, "I": {"Vzz_1e21_V_per_m2": 48.7, "asymmetry": 0.0, "isotope": "127I", "quadrupole_coupling_size_MHz": 810, "highest_NQR_line_MHz": 243}, "Br": {"Vzz_1e21_V_per_m2": 31.7, "asymmetry": 0.04, "isotope": "79Br", "quadrupole_coupling_size_MHz": 237, "highest_NQR_line_MHz": 118}}}, "ground_state": {"method": "r²SCAN+rVV10", "program": "dft", "energy_above_hull_meV_per_atom": 9, "magnetic_order": "antiferromagnetic"}, "notes_on_the_results": {"notes": ["By Löwdin's projections, Re's d orbitals hold 5.47 electrons, and dxy + dx²−y² − (dxz + dyz)/2 − dz² is −0.08, with z along the axis of Vzz. These counts move charge from anions to cations, so they compare only between sites with like neighbours, and to about 0.03 electron. A positive imbalance makes Vzz more positive, but uneven p orbitals, which aren't counted, often outweigh it."]}, "run_times": {"this_property": ["r²SCAN+rVV10 single point with electric field gradients (18 atoms, 64 k-points, spin-polarised, 800 eV cutoff): 61 s on 16 vCPUs (Intel Xeon).", "r²SCAN+rVV10 single point (18 atoms, 64 k-points, spin-polarised): 26 s on 16 vCPUs (Intel Xeon).", "Together these used 23 vCPU-minutes."]}}